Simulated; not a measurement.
{"formula": "Ta3Cr8Ga", "space_group": "P3m1", "property": "Bader charges", "method": {"name": "r²SCAN, with Bader's analysis of the density", "program": "our DFT code", "known_error": "In our tests on over 100 crystals, our DFT code's and VASP's mean charges of an element differed by 0.01 e in the median, and by about 0.3 e at most, in perchlorates, where our DFT code's match a calculation with all the electrons."}, "notes": ["Sites are numbered by element in the order of the structure's list, and are given only where an element's atoms differ by 0.05 e or more.", "A Bader charge is not an oxidation state: in a salt it's usually smaller, and in an alloy it also counts how the atoms share the space.", "Our own script averages the atoms' charges, and gives any maximum of the density on a bond between two like atoms of a non-metal or metalloid to those atoms.", "Electrons between the atoms, as in an electride, count as an atom's unless the density has a maximum there.", "The values leave out spin–orbit coupling.", "The remaining notes are on the crystal's structure and ground state.", "r²SCAN puts the magnetic metals Cr, Fe and Co too low in energy beside many of their compounds, so one that has been made can seem unstable, most of all where that element is among its competing phases."], "structure": {"cell": {"a": 4.83, "c": 7.943}, "sites": [["Ta", "1a", 0, 0, 0], ["Ta", "1a", 0, 0, 0.3802], ["Ta", "1b", "1/3", "2/3", 0.5046], ["Cr", "1c", "2/3", "1/3", 0.4421], ["Cr", "1c", "2/3", "1/3", 0.942], ["Cr", "3d", 0.496, 0.504, 0.1899], ["Cr", "3d", 0.8358, 0.1642, 0.6928], ["Ga", "1b", "1/3", "2/3", 0.8768]], "relaxed_in": "r²SCAN", "starting_structure": "a calculated one, made by putting other elements into a structure from the Materials Project or the Crystallography Open Database and relaxing it with the learned potential PET-OMat"}, "values": {"mean_charges_e": {"Ta": 0.72, "Cr": -0.25, "Ga": -0.17}, "charges_of_unlike_sites_e": {"Ta1": 0.71, "Ta2": 0.76, "Ta3": 0.69, "Cr1": -0.35, "Cr2": -0.25, "Cr3": -0.25, "Cr4": -0.22}, "mean_basin_volumes_Å3": {"Ta": 15.2, "Cr": 12.5, "Ga": 14.7}}, "ground_state": {"method": "r²SCAN", "program": "our DFT code", "energy_above_hull_meV_per_atom": 193, "magnetic_order": "none"}, "run_times": {"this_property": ["Our DFT code, r²SCAN single point with Bader charges (12 atoms, 700 k-points): 99 s on 4 vCPUs (AMD EPYC)."]}}